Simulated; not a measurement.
{"material": "amorphous SiO₂/largely crystalline HfO₂ with an oxide layer of 75% Mg and 25% Ga", "family": "dipole layers between amorphous silica and largely crystalline hafnia", "design": {"dopant": "Ga", "codopant": "Mg", "share": 75}, "added_cations_1e14_per_cm2": {"Ga": 1.81, "Mg": 5.44}, "method": "Learned potentials made this structure. NEP89 quenched the two films, and PET-MAD relaxed them, and then, with every mass set to 25 u, melted the middle of the stack at 5000 K, held it at 3200 K for 4.5 ps, cooled it to 1400 K in 9 ps and then to 100 K, and relaxed it. r²SCAN at 500 eV (PAW, Γ point, dipole correction) then relaxed it for up to 12 steps, towards 0.12 eV/Å. Atoms tagged 0 stayed where the potentials put them, and those tagged 2 moved as one body. The undoped stacks' and crystalline oxides' values were calculated beforehand in the DFT code, with the same PAW files. A threshold shift is the vacuum step of a blank, which is the same stack with a layer of HfO₂, less this stack's.", "check_against_measurements": "This method missed its check: for six elements, differences between mean shifts were 0.32 V off, where 0.25 was allowed and predicting no change gives 0.44. That supports a large change's direction, and not its size. The other quantities are unchecked. No measured shift was compared for Ga.", "limits": "There is no silicon channel, gate metal or fixed charge, and the layer was put at the interface by hand. The potentials have no explicit long-range electrostatics. PET-MAD's energies favour large dipoles more than r²SCAN's do, so it probably exaggerates differences between layers. The slab's free faces can set its gap. The melt's height is fixed by an assumed volume for each oxide, which the added thickness mostly repeats.", "note": "This is one small glass. Its step scatters from glass to glass by 0.6 to 1.2 V, depending on the layer, so only the mean of many is a prediction. A state's shares are as the DFT code divides it among the atoms, and another division would give other shares.", "zero_of_the_shifts": "The blank only adds HfO₂ to HfO₂, which should shift nothing, yet its vacuum step lies 0.26 ± 0.05 V from that of the stack with no layer, for an unknown cause. So the zero of these shifts is unsure by about that much, and those from the blank were mostly more negative than the measured ones. This layer's mean shift is negative from the blank and positive from the stack with no layer, so the calculation doesn't show which way it moves a threshold.", "threshold_shift_of_all_cells_V": {"mean": -0.257, "standard_error": 0.077, "cells": 128, "mean_from_the_stack_with_no_layer": 0.007}, "r2SCAN": {"vacuum_step_hafnia_less_silica_eV": -1.873, "slab_gap_eV": 3.74, "highest_filled_state_shares": {"O": 0.95, "Si": 0.02, "Hf": 0.0, "Ga": 0.0, "Mg": 0.03}, "lowest_empty_state_shares": {"O": 0.39, "Si": 0.0, "Hf": 0.61, "Ga": 0.0, "Mg": 0.0}, "threshold_shift_V": 0.372, "largest_force_left_eV_per_angstrom": 0.11, "dopants": {"Ga": {"effective_coordination_number": 3.95, "oxygen_bond_angstrom": 1.857, "share_of_its_oxygens_on_Si": 0.29, "share_of_its_oxygens_on_Hf": 0.57}, "Mg": {"effective_coordination_number": 4.18, "oxygen_bond_angstrom": 2.016, "share_of_its_oxygens_on_Si": 0.36, "share_of_its_oxygens_on_Hf": 0.64}}, "Si_O_Si_bridges": 42, "oxygens_on_one_Si": 12, "O_O_bonds": 0}, "structure_from_the_learned_potentials": {"cell_angstrom": [10.5, 10.5, 28.0], "elements": "O Si O O O O Si O O O Si O O O Si O O Si O Si O Si O O O Si O Si Si O Si Si O O O O Si O O O O O Si O O O O O Si Si Si Si O O O O O O O O Si O O Si Si Si O O Si O Si O O Hf O Hf Hf Hf Hf O Hf O Hf Hf O O Hf O Hf O Hf O Hf O O Hf O O O Hf O Hf O O O O O O O O O O Hf O O O O O O O O O O O Hf Hf Hf O Hf O O Hf O O O O Hf O Hf O Hf O O O Ga O Mg Mg O Ga O Mg O O O Mg O O Mg O Mg", "tags": "01010000100110100100010101110100001000111101111011010101101111101001001111221122122112121211222211111221222112212122211112221221111212111222212111111111111111111", "positions_angstrom": [[2.121, 7.28, 5.156], [6.614, 8.478, 9.885], [10.264, 1.556, 7.892], [4.375, 4.288, 15.475], [2.691, 8.242, 7.646], [8.355, 8.876, 6.711], [4.831, 10.38, 6.04], [0.05, 10.174, 5.931], [5.736, 1.836, 10.994], [6.27, 8.581, 8.279], [0.687, 0.964, 6.668], [0.305, 8.404, 11.977], [1.466, 2.416, 9.744], [10.127, 7.461, 5.528], [0.87, 7.124, 11.23], [0.096, 8.623, 7.943], [5.405, 4.219, 6.306], [5.97, 5.706, 9.967], [1.073, 3.748, 7.496], [0.381, 2.865, 8.651], [3.674, 9.359, 5.462], [9.114, 2.876, 11.024], [3.021, 3.514, 5.633], [6.834, 0.5, 13.017], [0.8, 4.905, 5.173], [5.119, 4.418, 14.058], [6.678, 4.828, 14.051], [7.858, 0.861, 17.139], [0.868, 6.426, 5.74], [5.779, 8.199, 13.486], [1.425, 3.586, 5.921], [3.498, 0.993, 8.263], [4.831, 1.484, 5.566], [4.603, 10.494, 7.633], [8.127, 8.035, 10.308], [6.742, 6.724, 6.549], [9.913, 8.779, 6.481], [4.023, 2.496, 7.865], [3.362, 0.767, 9.845], [3.332, 3.01, 11.308], [8.192, 9.361, 14.592], [4.242, 5.441, 13.101], [6.857, 8.356, 6.793], [1.933, 6.306, 12.103], [5.064, 3.04, 13.176], [9.589, 3.388, 9.535], [7.992, 3.739, 11.887], [1.055, 6.288, 7.359], [2.407, 1.676, 10.828], [8.058, 4.81, 13.161], [1.317, 7.613, 8.249], [8.538, 6.543, 10.84], [0.813, 2.128, 5.518], [5.648, 7.253, 10.47], [2.126, 0.716, 7.41], [1.93, 0.855, 12.082], [7.659, 1.256, 15.542], [6.137, 9.443, 5.797], [7.583, 5.589, 9.902], [1.605, 7.441, 9.796], [4.957, 3.117, 11.549], [8.333, 1.406, 10.884], [5.393, 4.52, 10.898], [5.452, 5.758, 6.92], [6.922, 0.785, 11.343], [3.242, 7.932, 6.128], [4.287, 6.706, 6.313], [6.418, 9.913, 10.633], [4.372, 2.923, 6.322], [5.309, 5.519, 8.526], [8.091, 0.43, 14.191], [8.143, 6.266, 12.412], [4.219, 4.529, 19.102], [8.002, 6.311, 17.086], [2.557, 3.546, 20.822], [4.307, 4.96, 21.308], [4.093, 6.027, 16.952], [9.509, 3.61, 18.681], [4.307, 10.207, 21.322], [6.062, 6.072, 21.028], [6.242, 8.709, 18.594], [9.556, 3.542, 20.826], [0.807, 4.957, 21.308], [2.462, 8.511, 18.742], [2.784, 2.008, 17.363], [2.557, 0.82, 21.026], [9.58, 8.765, 18.733], [4.306, 8.833, 22.793], [0.848, 0.838, 17.313], [7.803, 3.584, 22.781], [4.403, 0.627, 17.306], [4.366, 7.474, 18.45], [9.558, 2.291, 22.41], [2.556, 8.794, 20.838], [4.304, 3.588, 22.779], [0.808, 10.205, 21.322], [1.808, 3.596, 13.954], [7.84, 4.658, 19.224], [0.594, 2.278, 18.652], [2.76, 8.775, 15.474], [9.452, 1.004, 13.632], [7.809, 4.958, 21.312], [0.807, 6.392, 22.839], [6.46, 7.891, 16.674], [4.308, 1.149, 22.838], [6.054, 3.547, 20.824], [6.055, 8.795, 20.838], [2.398, 4.778, 17.127], [9.343, 0.059, 17.268], [0.808, 1.148, 22.84], [0.81, 3.586, 22.779], [2.271, 7.373, 16.978], [2.558, 7.539, 22.417], [8.265, 6.762, 15.128], [7.813, 6.391, 22.842], [9.557, 0.814, 21.03], [6.059, 0.82, 21.028], [7.855, 7.428, 18.794], [9.562, 4.958, 17.227], [6.462, 10.477, 17.376], [0.658, 2.019, 15.763], [9.558, 6.07, 21.024], [9.555, 8.791, 20.837], [4.307, 6.393, 22.837], [6.079, 3.769, 18.629], [7.806, 10.205, 21.324], [6.058, 2.296, 22.409], [0.793, 4.73, 19.205], [2.374, 3.53, 18.725], [8.027, 2.263, 18.01], [9.741, 7.666, 17.017], [2.558, 2.296, 22.408], [4.364, 10.033, 19.043], [2.556, 6.072, 21.023], [0.782, 7.518, 19.103], [0.795, 10.038, 19.116], [0.007, 2.769, 13.915], [7.808, 1.146, 22.843], [9.559, 7.538, 22.417], [0.808, 8.833, 22.793], [6.059, 7.541, 22.419], [7.855, 9.885, 19.288], [7.803, 8.832, 22.795], [4.006, 7.091, 15.254], [6.924, 7.973, 14.855], [2.444, 9.953, 17.184], [2.556, 3.326, 15.688], [4.969, 10.002, 13.599], [9.252, 4.284, 14.108], [4.16, 7.243, 13.335], [0.961, 9.159, 14.824], [9.75, 8.213, 15.09], [5.321, 2.321, 17.632], [10.445, 2.893, 11.917], [10.09, 6.194, 10.7], [0.7, 6.179, 17.621], [3.243, 8.872, 13.358], [4.279, 10.29, 15.442], [1.358, 9.682, 12.849], [6.112, 5.293, 17.3], [2.47, 4.563, 12.454]]}, "structure_after_r2SCAN": {"cell_angstrom": [10.5, 10.5, 28.0], "elements": "O Si O O O O Si O O O Si O O O Si O O Si O Si O Si O O O Si O Si Si O Si Si O O O O Si O O O O O Si O O O O O Si Si Si Si O O O O O O O O Si O O Si Si Si O O Si O Si O O Hf O Hf Hf Hf Hf O Hf O Hf Hf O O Hf O Hf O Hf O Hf O O Hf O O O Hf O Hf O O O O O O O O O O Hf O O O O O O O O O O O Hf Hf Hf O Hf O O Hf O O O O Hf O Hf O Hf O O O Ga O Mg Mg O Ga O Mg O O O Mg O O Mg O Mg", "tags": "01010000100110100100010101110100001000111101111011010101101111101001001111221122122112121211222211111221222112212122211112221221111212111222212111111111111111111", "positions_angstrom": [[2.121, 7.28, 5.156], [6.639, 8.515, 9.871], [10.264, 1.556, 7.892], [4.448, 4.439, 15.385], [2.691, 8.242, 7.646], [8.355, 8.876, 6.711], [4.831, 10.38, 6.04], [0.05, 10.174, 5.931], [5.768, 1.87, 10.957], [6.27, 8.581, 8.279], [0.687, 0.964, 6.668], [0.291, 8.466, 11.994], [1.478, 2.435, 9.728], [10.127, 7.461, 5.528], [0.877, 7.2, 11.227], [0.096, 8.623, 7.943], [5.405, 4.219, 6.306], [6.017, 5.748, 9.935], [1.073, 3.748, 7.496], [0.381, 2.865, 8.651], [3.674, 9.359, 5.462], [9.133, 2.941, 10.954], [3.021, 3.514, 5.633], [6.957, 0.607, 12.937], [0.8, 4.905, 5.173], [5.192, 4.526, 13.967], [6.76, 4.877, 13.998], [7.998, 1.029, 17.0], [0.868, 6.426, 5.74], [5.911, 8.337, 13.35], [1.425, 3.586, 5.921], [3.498, 0.993, 8.263], [4.831, 1.484, 5.566], [4.603, 10.494, 7.633], [8.164, 8.094, 10.262], [6.742, 6.724, 6.549], [9.913, 8.779, 6.481], [4.023, 2.496, 7.865], [3.375, 0.783, 9.852], [3.393, 3.086, 11.216], [8.315, 9.483, 14.499], [4.35, 5.564, 12.997], [6.857, 8.356, 6.793], [1.949, 6.415, 12.112], [5.084, 3.123, 13.127], [9.586, 3.455, 9.467], [8.018, 3.778, 11.834], [1.055, 6.288, 7.359], [2.45, 1.746, 10.807], [8.123, 4.864, 13.094], [1.317, 7.613, 8.249], [8.574, 6.599, 10.776], [0.813, 2.128, 5.518], [5.69, 7.284, 10.473], [2.126, 0.716, 7.41], [1.982, 0.99, 12.106], [7.812, 1.419, 15.401], [6.137, 9.443, 5.797], [7.629, 5.652, 9.822], [1.618, 7.511, 9.801], [5.009, 3.164, 11.499], [8.382, 1.463, 10.78], [5.48, 4.558, 10.873], [5.452, 5.758, 6.92], [6.985, 0.843, 11.268], [3.242, 7.932, 6.128], [4.287, 6.706, 6.313], [6.454, 9.962, 10.6], [4.372, 2.923, 6.322], [5.309, 5.519, 8.526], [8.231, 0.544, 14.082], [8.163, 6.312, 12.335], [4.34, 4.725, 18.926], [8.127, 6.471, 16.967], [2.689, 3.74, 20.66], [4.439, 5.154, 21.146], [4.207, 6.174, 16.828], [9.632, 3.787, 18.523], [4.438, 10.401, 21.159], [6.193, 6.266, 20.865], [6.374, 8.891, 18.44], [9.688, 3.736, 20.664], [0.938, 5.151, 21.146], [2.602, 8.684, 18.592], [2.913, 2.164, 17.235], [2.688, 1.014, 20.863], [9.704, 8.947, 18.568], [4.438, 9.027, 22.631], [1.0, 0.993, 17.183], [7.935, 3.779, 22.618], [4.538, 0.796, 17.15], [4.502, 7.66, 18.315], [9.69, 2.485, 22.248], [2.688, 8.988, 20.676], [4.435, 3.782, 22.616], [0.94, 10.4, 21.159], [1.907, 3.729, 13.812], [7.971, 4.859, 19.054], [0.718, 2.47, 18.48], [2.893, 8.922, 15.336], [9.603, 1.075, 13.509], [7.941, 5.152, 21.149], [0.938, 6.586, 22.676], [6.6, 8.063, 16.548], [4.439, 1.343, 22.676], [6.186, 3.742, 20.662], [6.186, 8.989, 20.676], [2.483, 4.941, 16.982], [9.481, 0.235, 17.13], [0.939, 1.342, 22.677], [0.942, 3.78, 22.616], [2.417, 7.526, 16.842], [2.689, 7.733, 22.255], [8.37, 6.866, 15.002], [7.944, 6.586, 22.679], [9.688, 1.009, 20.868], [6.191, 1.014, 20.865], [7.989, 7.621, 18.666], [9.696, 5.125, 17.072], [6.592, 10.653, 17.212], [0.792, 2.146, 15.624], [9.69, 6.264, 20.861], [9.687, 8.985, 20.674], [4.439, 6.587, 22.675], [6.204, 3.953, 18.471], [7.937, 10.399, 21.161], [6.189, 2.49, 22.246], [0.913, 4.917, 19.056], [2.486, 3.71, 18.567], [8.156, 2.44, 17.855], [9.86, 7.832, 16.869], [2.69, 2.49, 22.245], [4.492, 10.226, 18.897], [2.688, 6.266, 20.86], [0.911, 7.707, 18.949], [0.933, 10.224, 18.967], [0.128, 2.864, 13.783], [7.939, 1.34, 22.681], [9.69, 7.732, 22.255], [0.939, 9.027, 22.631], [6.191, 7.735, 22.257], [7.987, 10.094, 19.123], [7.934, 9.026, 22.632], [4.17, 7.244, 15.136], [7.047, 8.102, 14.726], [2.594, 10.112, 17.038], [2.639, 3.475, 15.551], [5.075, 10.129, 13.459], [9.347, 4.354, 14.006], [4.31, 7.369, 13.224], [1.083, 9.281, 14.731], [9.875, 8.308, 14.915], [5.438, 2.489, 17.519], [10.481, 2.978, 11.808], [10.126, 6.253, 10.662], [0.824, 6.354, 17.471], [3.355, 8.982, 13.227], [4.399, 10.457, 15.287], [1.404, 9.778, 12.767], [6.238, 5.465, 17.144], [2.581, 4.691, 12.332]]}, "run_times": ["melt and quench of 2 cells with the learned potential PET-MAD, 64 runs (161 atoms): 2,047 to 5,762 s each on 4 vCPUs (AMD EPYC, Intel Xeon).", "r²SCAN relaxation, 128 runs (161 atoms): 95 to 1,109 s each on 16 vCPUs (AMD EPYC, Intel Xeon).", "HSE06 single point, 4 runs (161 atoms): 437 to 727 s each on 16 vCPUs (AMD EPYC, Intel Xeon)."]}